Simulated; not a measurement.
{"formula": "YPt7Si2", "space_group": "I4/mmm", "property": "optical response and colour of a metal", "method": {"name": "r²SCAN", "program": "dft", "known_error": "In our tests on 21 metals, its reflectance near 633 nm missed the measured one by 4 percentage points in the median, but by 19 to 28 in copper, TiN and AuAl₂, and in an earlier test by 38 in VN."}, "notes": ["The spectrum is that of independent particles, without local fields or spin–orbit coupling. The free electrons' damping isn't calculated, but taken as 0.1 eV. The transitions between bands are smeared by 0.1 eV, and their lifetimes, which would smooth peaks and dips, are left out.", "A reflectance is a flat surface's at normal incidence, and the colour is that of its mirror reflection in daylight. They and ε are means over polarisations. The film is free-standing and has that mean ε, and the sunlight is AM1.5G. The sphere is far smaller than the wavelength, and a value for a range is a mean over photon energy.", "The lowest plasmon is taken as the first energy at which ε₁ rises through zero with an ε₂ under 2, or under 5 if that zero is sharp. The strongest peak of energy loss can lie far higher. Over 8 eV ε₁ often grazes zero, so the plasmon can be many eV wide, and another zero could have counted. Its energy hasn't been tested against measurement."], "structure": {"cell": {"a": 4.011, "c": 20.089}, "sites": [["Y", "2a", 0, 0, 0], ["Pt", "2b", 0, 0, 0.5], ["Pt", "4d", 0, 0.5, 0.25], ["Pt", "8g", 0, 0.5, 0.1074], ["Si", "4e", 0, 0, 0.3238]], "relaxed_in": "r²SCAN", "starting_structure": "a calculated one from the Alexandria database"}, "values": {"unscreened_plasma_energy_of_free_electrons_eV": 4.41, "least_unscreened_plasma_energy_over_polarisations_eV": 3.86, "polarisation_of_plasmon_and_onset": "across c", "lowest_plasmon_eV": 16.94, "interband_onset_eV": null, "reflectance_percent": {"450 nm": 54, "550 nm": 53, "633 nm": 56, "650 nm": 56}, "permittivity_at_633_nm": {"ε1": 2.6, "ε2": 25}, "interband_ε2": {"0.5 eV": 58, "0.75 eV": 43, "1 eV": 28, "1.25 eV": 20, "1.5 eV": 21, "2 eV": 24, "3 eV": 19, "5 eV": 8.7}, "colour_CIELAB": {"L*": 78, "a*": 3, "b*": 0, "C*": 3}, "sunlight_absorbed_by_an_opaque_piece_percent": 43, "daylight_through_a_10_nm_film_percent": 20, "width_of_hyperbolic_range_eV": 0.0, "absorption_of_a_small_sphere_in_water_um2_per_um3": {"400 to 700 nm": 12, "700 to 1350 nm": 5.4}, "mean_interband_ε2_from_800_to_2500_nm": 32}, "ground_state": {"method": "r²SCAN", "program": "dft", "energy_above_hull_meV_per_atom": 0, "magnetic_order": "none"}, "notes_on_the_results": {"notes": ["The free electrons' plasma energy is 4.41 eV (4.7 across c and 3.9 along c). The plasmon is given for light polarised across c, where the crystal conducts best. That polarisation's ε₁ first rises through zero at 1.23 eV, but with an ε₂ of 21 that is too damped to count as a plasmon. The lowest zero that is sharp, or has little loss, is the plasmon at 16.94 eV.", "Up to 8 eV, the mean ε₂ of the transitions between bands has a local peak of 26 at 1.8 eV. For light polarised across c, the ε₂ of the transitions between bands is already over 1 at 0.3 eV, the lowest energy that is looked at, so no onset is given. A clear window, in which it stays under 1 just above the plasmon, is looked for only where the plasmon lies under 5 eV.", "At 633 nm, depending on the polarisation, it reflects 58% across c and 51% along c, a contrast of 7 points.", "The absorption of a small sphere of it in water has no strong, clear peak between 0.5 and 5 eV, but rises to 56 μm² per μm³ by 5 eV. The sphere's plasmon needs ε₁ near −3.5 and a small ε₂.", "From 5.39 eV to 6.36 eV, ε₁ is negative for one polarisation and positive for another, and that is the widest of several such stretches. But to count as hyperbolic it has to be larger in size than ε₂ in both, and no such range is 0.05 eV wide. Within that stretch it comes nearest at 5.72 eV, where ε is −0.95 + 7.9i across c and 0.72 + 7.2i along c."]}, "run_times": {"this_property": ["r²SCAN single point with independent-particle optics (10 atoms, 512 k-points, 163 bands, k·p interpolation between the k-points): 2.1 min on 4 vCPUs (AMD EPYC)."]}}